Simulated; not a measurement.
{"formula": "Pb2ZrTiO6", "space_group": "R3m", "property": "a dopant's or impurity's charge states, levels and formation energy", "of": {"defect": "Gd on Pb's site", "site": ["Pb", "3a", 0, 0, 0.4975]}, "series": ["Guests on Pb's site in Pb2ZrTiO6 (R3m)", "Gd on Pb's site in different crystals"], "results": {"r²SCAN": {"method": {"name": "r²SCAN supercell at one k-point, searched from several starting structures in PBEsol, corrected for its size, and set against HSE06's band edges, with the energies of the states that are stable or nearly so from a larger supercell of 130 atoms, with the 4f electrons of Gd held in the core, as many as Gd³⁺ has", "program": "VASP 6.6.1 for the supercells and the alignment of the band edges, and our DFT code for the host's permittivities, gap in HSE06 and competing phases, with our own scripts for the search, the relaxations and the size correction", "known_error": "As it's run here, 16 levels of single donors were 0.12 eV from measured ones on average, or 39% of their mean depth. It gave no value for 4 more, which may be the harder ones. The tests of the method as it's run here weren't blind: the calculation, and our rules for which values count, were refined after results on those cases had been seen, though nothing was fitted to them. With earlier builds and no larger supercell, a blind test missed our pass mark on 20 donors, whose depths were 0.15 eV from measured ones on average (75% of the mean depth). Any level at which the 4f shell of Gd gains or loses an electron is missing, and so is any charge that needs one. Formation energies were checked only for 8 interstitial 3d metals in Si, and were 0.43 eV (16%) from measured ones on average, and mostly too low.", "formation_energies": "They are VASP's, all raised by 0.18 eV, which is our DFT code's difference from it on single points at a charge of +1, each with its own elements. That is because VASP's PAW files here are lighter."}, "values": {"host_band_gap_in_HSE06_eV": 3.88, "stable_charges": [1], "further_charges_may_be_stable": true, "transition_levels": [], "formation_energy_with_fermi_level_at_valence_band_top_eV": {"+1": -1.62}, "formation_energy_with_fermi_level_in_mid_gap_eV": 0.32, "growth_for_these_energies": {"favours_the_defect": "most", "chemical_potentials_from_elements_at_0_K_eV": {"Gd": -5.88, "Pb": 0.0}, "in_equilibrium_with": ["the phases into which the crystal would decompose, in its place", "elemental Pb", "solid PbO from the Materials Project", "solid PbTiO₃ from the Materials Project", "solid Gd₂TiO₅ from the Materials Project"]}}, "bader_charges": {"method": "Bader's partition of r²SCAN's density in our DFT code, on VASP's structures and spins, in units of e. They are usually much smaller than formal charges.", "by_the_cell's_charge": {"+1": {"guest": 2.24, "nearest_neighbours": [{"element": "O", "count": 6, "mean_charge": -1.33, "in_the_perfect_crystal": -1.3}]}}}, "second_code": {"method": "Our DFT code repeated the stable states in r²SCAN as single points on VASP's structures and spins, with its own PAW files and its own energies of the elements. It then searched each for a lower electronic state, with the spin free and the atoms held. The structures, the band edges, any change in a larger supercell and any hydrogen-like estimate are taken from the first calculation, so those aren't checked. For a localised carrier only the closed shell at its structure was repeated, since its energy is taken from that.", "formation_energy_from_the_elements_in_mid_gap": {"VASP_eV": -5.75, "dft_eV": -5.57, "difference_as_percent": 3.2}, "search_by_charge": {"+1": "It found no state more than 0.05 eV lower."}}}, "HSE06": {"method": {"name": "HSE06 supercell at one k-point, with the atoms relaxed from where r²SCAN left them after a search in PBEsol, and also from where the other hybrid did, and corrected for its size, with r²SCAN's changes of energy in a larger supercell of 130 atoms, with the 4f electrons of Gd held in the core, as many as Gd³⁺ has", "program": "Our DFT code, after the semilocal runs in VASP 6.6.1, with our own scripts for the search, the relaxations and the size correction", "known_error": "As it's run here, 19 levels of single donors were 0.10 eV from measured ones on average, or 32% of their mean depth. It gave no value for 1 more, which may be the harder ones. The tests of the method as it's run here weren't blind: the calculation, and our rules for which values count, were refined after results on those cases had been seen, though nothing was fitted to them. With an earlier build of VASP, no larger supercell and the atoms held, a blind test missed our pass mark on 20 donors, whose depths were 0.13 eV from measured ones on average (59% of the mean depth). Any level at which the 4f shell of Gd gains or loses an electron is missing, and so is any charge that needs one."}, "values": {"host_band_gap_eV": 3.92, "stable_charges": null, "transition_levels": [{"charges": "+1/0", "above_valence_band_eV": null, "below_conduction_band_eV": null}]}}, "DD-RSH-CAM": {"method": {"name": "DD-RSH-CAM supercell at one k-point, with the atoms relaxed from where r²SCAN left them after a search in PBEsol, and also from where the other hybrid did, and corrected for its size, with r²SCAN's changes of energy in a larger supercell of 130 atoms, with the 4f electrons of Gd held in the core, as many as Gd³⁺ has", "program": "Our DFT code, after the semilocal runs in VASP 6.6.1, with our own scripts for the search, the relaxations and the size correction", "known_error": "As it's run here, 20 levels of single donors were 0.15 eV from measured ones on average, or 50% of their mean depth, and mostly too deep. The tests of the method as it's run here weren't blind: the calculation, and our rules for which values count, were refined after results on those cases had been seen, though nothing was fitted to them. With an earlier build of VASP, no larger supercell and the atoms held, a blind test missed our pass mark on 17 donors, whose depths were 0.19 eV from measured ones on average (79% of the mean depth). Any level at which the 4f shell of Gd gains or loses an electron is missing, and so is any charge that needs one."}, "values": {"host_band_gap_eV": 4.42, "stable_charges": null, "transition_levels": [{"charges": "+1/0", "above_valence_band_eV": null, "below_conduction_band_eV": null}]}}}, "formation_energy_from_the_elements_in_mid_gap": {"about": "The guest comes from its element at 0 K, and any atom that it replaces returns to its own, so no compound limits their chemical potentials. The Fermi level is in the middle of HSE06's gap, and each method has its own lowest charge there. The elements have r²SCAN's structures and magnetic orders in each method, but for weak moments and moves worth under 0.05 eV, and any change that r²SCAN found in a larger supercell is added in each. Unless it's noted otherwise, the r²SCAN and rev-vdW-DF2 values are VASP's, shifted by our DFT code's difference from it on single points in r²SCAN. The HSE06 value comes from the same code and supercells as its levels, with no dispersion forces. The rev-vdW-DF2 value comes from single points in VASP on r²SCAN's structures and spins, at each charge within 0.5 eV of the lowest in r²SCAN. HSE06's and rev-vdW-DF2's formation energies haven't been checked against measurements. The 4f electrons of Gd are held in the core, in the metal too, which may move all these values alike by some tenths of an eV.", "r²SCAN": {"program": "VASP, shifted towards our DFT code", "charge": 1, "energy_eV": -5.57}, "HSE06": {"program": "our DFT code", "charge": 1, "energy_eV": -5.63, "by_charge_with_fermi_level_at_valence_band_top_eV": {"+1": -7.59}}, "rev-vdW-DF2": {"program": "VASP, shifted towards our DFT code", "charge": 1, "energy_eV": -5.35}, "agreement": {"on_the_sign": "they agree", "spread_eV": 0.28, "spread_as_percent_of_the_mean_size": 5}}, "explaining_quantities": {"about": "These are for the first supercell, and the charges that came out stable, except those whose energy is only an estimate. Each functional relaxes from the last one's structure, and stops once it's predicted to gain under 8 meV more (16 in r²SCAN, after its first step), so distances may be a few hundredths of an Å off its own minimum, or still the last one's. One k-point can split bonds that should be equal, by as much as 6% for a soft centre in a narrow gap, and so a splitting of that size doesn't show a real distortion. A guest's move off its site may be false too. Orbitals are Kohn–Sham ones at the supercell's one k-point, which misses the band edges, and count from that functional's own valence-band top with no correction for the cell's charge, so they aren't transition levels. The nearest atoms needn't all be bonded.", "host_band_edges_on_r²SCAN's_structure_with_the_mean_potentials_aligned": {"r²SCAN": {"valence_band_top_eV": 0.0, "conduction_band_bottom_eV": 2.99}, "HSE06": {"valence_band_top_eV": -0.43, "conduction_band_bottom_eV": 3.45}}, "host_static_permittivity_in_r²SCAN_principal_values": [30.0, 177.4, 177.4], "r²SCAN": {"moments_and_shares": "within VASP's atomic spheres", "nearest_atoms_of_the_replaced_atom_Å": {"O": [2.5, 2.5, 2.5, 2.88, 2.89, 2.89, 2.91, 2.91, 2.91]}, "by_charge": {"+1": {"nearest_atoms_Å": {"O": [2.39, 2.39, 2.39, 2.42, 2.42, 2.43, 3.08, 3.13, 3.17]}, "guest_off_its_site_Å": 0.06, "largest_move_of_a_host_atom_Å": 0.5, "the_cell's_moment_μB": 0, "highest_filled_orbital": {"eV": -0.17, "percent_on_the_guest": 0}, "lowest_empty_orbital": {"eV": 3.02, "percent_on_the_guest": 0}}, "0": {"is_settled": false, "nearest_atoms_Å": {"O": [2.32, 2.4, 2.41, 2.41, 2.44, 2.45, 3.09, 3.13, 3.17]}, "guest_off_its_site_Å": 0.07, "largest_move_of_a_host_atom_Å": 0.49, "percent_of_the_trapped_carrier_on_the_guest": 0}}}, "HSE06": {"moments_and_shares": "Hirshfeld's and Voronoi's, in our DFT code", "nearest_atoms_of_the_replaced_atom_Å": {"O": [2.47, 2.47, 2.48, 2.89, 2.9, 2.9, 2.92, 2.92, 2.93]}, "by_charge": {"+1": {"is_settled": false, "nearest_atoms_Å": {"O": [2.38, 2.38, 2.38, 2.48, 2.48, 2.48, 3.02, 3.06, 3.1]}, "guest_off_its_site_Å": 0.03, "largest_move_of_a_host_atom_Å": 0.45, "the_cell's_moment_μB": 0, "highest_filled_orbital": {"eV": -0.23, "percent_on_the_guest": 0}, "lowest_empty_orbital": {"eV": 4.02, "percent_on_the_guest": 0}}, "0": {"is_settled": false, "nearest_atoms_Å": {"O": [2.33, 2.4, 2.41, 2.45, 2.48, 2.49, 3.02, 3.09, 3.15]}, "guest_off_its_site_Å": 0.04, "largest_move_of_a_host_atom_Å": 0.46, "the_cell's_moment_μB": 1, "moment_on_the_guest_μB": 0.0, "highest_filled_orbital": {"eV": 2.35, "percent_on_the_guest": 0}, "lowest_empty_orbital": {"eV": 4.08, "percent_on_the_guest": 0}}}}, "DD-RSH-CAM": {"moments_and_shares": "Hirshfeld's and Voronoi's, in our DFT code", "nearest_atoms_of_the_replaced_atom_Å": {"O": [2.44, 2.45, 2.45, 2.89, 2.9, 2.9, 2.92, 2.92, 2.93]}, "by_charge": {"+1": {"is_settled": false, "nearest_atoms_Å": {"O": [2.37, 2.38, 2.38, 2.58, 2.59, 2.59, 2.92, 2.94, 3.0]}, "guest_off_its_site_Å": 0.02, "largest_move_of_a_host_atom_Å": 0.35, "the_cell's_moment_μB": 0, "highest_filled_orbital": {"eV": -0.25, "percent_on_the_guest": 0}, "lowest_empty_orbital": {"eV": 4.69, "percent_on_the_guest": 1}}, "0": {"is_settled": false, "nearest_atoms_Å": {"O": [2.31, 2.38, 2.38, 2.56, 2.57, 2.64, 2.84, 2.94, 3.09]}, "guest_off_its_site_Å": 0.07, "largest_move_of_a_host_atom_Å": 0.36, "the_cell's_moment_μB": 1, "moment_on_the_guest_μB": 0.0, "highest_filled_orbital": {"eV": 1.52, "percent_on_the_guest": 0}, "lowest_empty_orbital": {"eV": 4.76, "percent_on_the_guest": 1}}}}}, "structure": {"host": {"relaxed_in": "r²SCAN", "relaxed_by": "our DFT code", "cell": {"a": 5.734, "c": 14.243}, "sites": [["Pb", "3a", 0, 0, 0], ["Pb", "3a", 0, 0, 0.4975], ["Zr", "3a", 0, 0, 0.7297], ["Ti", "3a", 0, 0, 0.2297], ["O", "9b", 0.1667, 0.8333, 0.2936], ["O", "9b", 0.1768, 0.8232, 0.7988]], "starting_structure": "a calculated one from the Materials Project"}, "defect_in_r²SCAN": {"supercell_vectors_Å": [[5.734, -6.621, -4.748], [-2.867, 8.276, -4.748], [5.734, 6.621, 4.748]], "the_16_nearest_atoms_from_the_guest_by_charge_Å": {"+1": [["O", 1.48, 0.61, 1.77], ["O", -1.28, 0.98, 1.76], ["O", -0.22, -1.59, 1.77], ["O", 1.11, -2.09, -0.5], ["O", 1.22, 2.04, -0.49], ["O", -2.38, 0.08, -0.52], ["O", 3.04, 0.1, -0.49], ["O", -1.47, -2.72, -0.49], ["O", -1.65, 2.66, -0.48], ["Zr", -0.01, 0.01, 3.27], ["O", 1.48, -0.66, -2.9], ["O", -0.21, 1.64, -2.91], ["O", -1.33, -1.0, -2.91], ["Ti", 2.85, 1.64, 0.88], ["Ti", -0.03, -3.3, 0.89], ["Ti", -2.86, 1.66, 0.88]], "0, not settled": [["O", -1.19, 0.93, 1.76], ["O", 1.52, 0.58, 1.76], ["O", -0.19, -1.63, 1.77], ["O", 1.22, 2.02, -0.49], ["O", -2.38, 0.07, -0.52], ["O", 1.12, -2.11, -0.51], ["O", 3.05, 0.09, -0.5], ["O", -1.48, -2.72, -0.49], ["O", -1.62, 2.68, -0.52], ["Zr", -0.02, 0.0, 3.25], ["O", 1.48, -0.66, -2.9], ["O", -1.32, -1.01, -2.91], ["O", -0.22, 1.63, -2.93], ["Ti", 2.86, 1.62, 0.87], ["Ti", -2.86, 1.67, 0.82], ["Ti", -0.03, -3.31, 0.87]]}}}, "notes": {"on all the methods": ["Charges from +1 to −1 were calculated, in a supercell of 60 atoms whose images lie 10.0 Å apart. There, at one mean-value k-point, away from Γ, VASP relaxed 33 defect structures with PBEsol, and then, with r²SCAN, the best at each charge that the defect held. A relaxation stops, often at its first step in the second functional, once it is predicted to gain under 4 meV more in the first or 8 meV in the second (16 after its first step), and that gain is counted. One that runs out of steps may have up to 50 meV left. The size correction (after Kumagai and Oba) uses a static permittivity of 30 to 177 by axis. Of the structures in PBEsol, 12 began from random distortions on the reported site, at a charge of +1. Where PBEsol left other forms near the best there, the lowest few were relaxed in r²SCAN too. That stage found no clearly lower state that is counted. Since the first supercell's size can decide between close structures, one more of them, at a charge of +1, was relaxed in r²SCAN in a larger one too. No clearly lower state came of that. Each of two sites of Pb had its own search through the charges. The numbers here are for the site Pb2, on which the defect costs least in r²SCAN, to within 0.05 eV, at a charge of 0.", "The 4f electrons of Gd are held in the core, so any band edge, level or trapping that they would bring is left out. At a charge of −1 the extra electrons spread widely from each of the search's usual starting structures that settled in PBEsol, whose conduction band lies too low. So four distorted starting structures were relaxed again at a k-point where that band lies 0.11 eV higher. None gave a settled structure with those electrons localised in the gap. A DX centre isn't ruled out.", "The levels on the other site are only for information, and are from r²SCAN's energies in the first supercell, counted from HSE06's valence-band top. On Pb1 it costs 0.13 eV more in mid-gap, and has (+1/0) at 3.33 eV.", "Only the nearest neighbours are listed, so longer bonds may be left out.", "An element's sites are numbered in the order in which the structure lists them.", "Every value leaves out spin–orbit coupling, which in r²SCAN narrows the host's gap by 0.03 eV (1%).", "The host was relaxed with its symmetry kept. On a coarser k-mesh that both codes took, VASP's gap with the supercell's PAW files differs from our DFT code's in HSE06 by −0.056 eV (−1.4%), and in DD-RSH-CAM by +0.013 eV (+0.3%). The conduction-band bottom is set by our DFT code's gap, so depths below it from VASP's cells would change by as much against VASP's own.", "DD-RSH-CAM's share of exact exchange comes from the electronic permittivity in r²SCAN, and wasn't made self-consistent. Fitted to the screening in the random-phase approximation on r²SCAN's bands, its inverse range is 1.40 Å⁻¹.", "The search can still miss a lower structure. In 91 settled defects of a random sample, twelve further random starting structures at each charge that they held lowered the least energy at some Fermi level by over 0.1 eV in 11, in r²SCAN's first supercell. The median of those falls was 0.4 eV (17% of the gap), and the largest 1.9 eV. Counting unstable charges too, 27 of 424 states fell by over 0.1 eV. This record's values include no such further random structures.", "To scale any error here, 0.1 eV is 2.6% of this crystal's gap in HSE06. The tests and other runs of ours that the methods' notes cite mostly used earlier builds of the programs."], "on r²SCAN": ["Aligned by the mean electrostatic potential, HSE06's valence-band top lies 0.43 eV below r²SCAN's, and its conduction-band bottom 0.46 eV above r²SCAN's, whose gap is 2.99 eV with the supercell's settings. Unless it is said below, a deep level stays put while those edges move, so its depth changes by that edge's shift.", "With r²SCAN, VASP also relaxed the states that are stable or nearly so in a larger supercell, of 130 atoms whose images lie 12.8 Å apart, and corrected them likewise. That changed their energies by −0.09 eV at +1 and −0.07 eV at 0 with the electron trapped. The results include those changes, while the structures and the relaxation that follows a capture are the first cell's. Any other charge takes the change of the nearest one that was repeated without a trapped carrier. Counting from the valence-band top, the first cell alone gave (+1/0) at 3.41 eV. Not all of that is settled.", "It isn't known whether the defect can turn negative.", "At a charge of +1, it has 7 O at 2.39 to 3.08 Å, where Pb had 9 O at 2.48 to 2.90 Å (of which 2 O are now 3.13 to 3.17 Å away). At a charge of 0 the defect has the localised electron. 84% of its orbital is on one Ti. The Ti's 6 bonds to O, of 1.90 to 2.17 Å, change by between −0.03 and +0.15 Å.", "These energies put the crystal 31 meV per atom above its competing phases of other formulas, so it is taken as level with them, which narrows the chemical potentials' range or fixes them.", "The following capture's numbers are only for information, and aren't settled, since the energy of one of its two charges isn't. At a charge of 0 the defect can capture a hole from the valence-band top, which frees 3.42 eV. The atoms then move, by 2.1 amu^½ Å in mass-weighted distance, and give 0.76 eV to phonons, so the emission peaks at 2.67 eV. Of that relaxation, 0.28 eV is the correction for the cell's size, mostly for the ions' polarisation beyond it. The motion and its forces are only those within the cell. By the forces that set off that motion, the phonons' mean energy is 76 meV, and so the Huang–Rhys factor is 9.9. That makes the band 0.57 eV wide at half its height in the cold, and 0.60 eV at 300 K. The two states' parabolas cross 2.3 eV up, which is the classical barrier to capture without light. Any error in HSE06's gap passes into these energies.", "An electron traps itself beside it by 0.45 eV, and in the perfect crystal by 0.39 eV, so the defect hardly binds it, and the energy and levels at a charge of 0 aren't counted.", "These numbers aren't settled, and are only for information. With the Fermi level at the valence-band top, the formation energy came out at 1.80 eV at a charge of 0. A localised carrier's energy is from an orbital of the distorted cell without it, and moves with its band edge from r²SCAN to HSE06. Counted from the valence-band top, the runs put the level (+1/0) at 3.42 eV.", "O₂ is taken as no richer than at 1000 K and 1 bar, and all else is at 0 K. With the Fermi level less than 1.62 eV above the valence-band top its energy is below zero, so it would form until it had pushed the Fermi level back.", "In such a compound of Pb and Ti, HSE06's gap may be too wide as well as too narrow, and the levels' depths err with it. The edges' error also passes into the formation energies of charged states, and of those with a shallow or localised carrier.", "The chemical potentials rest on energies at 0 K in r²SCAN, by our DFT code, of the elements, the host and any competing phases, each relaxed within its symmetry and searched for lower magnetic states in small cells. Those phases were picked from lists of known and predicted crystals by earlier calculations and learned potentials' estimates, so one may have been missed. Unmeasured cells that seem to be only the host with a little of the guest weren't counted.", "In our DFT code's runs too the 4f electrons of Gd were held in the core, which can put a potential that is counted from the metal some tenths of an eV off."], "on HSE06": ["Our DFT code then relaxed the perfect cell and three of the defect's structures in HSE06, on the same lattice. The perfect cell's atoms moved by up to 0.04 Å, which gained 0.07 eV, and the defect's structures were given the same moves beforehand. The valence-band top and the gap of 3.92 eV are HSE06's by our DFT code for the crystal's own cell, whose atoms were relaxed likewise, but on a k-mesh and with its symmetry kept. That widened the gap by 0.04 eV.", "The study in r²SCAN has these doubts. An electron traps itself beside it by 0.45 eV, and in the perfect crystal by 0.39 eV, so the defect hardly binds it, and the energy and levels at a charge of 0 aren't counted. The hybrid started only from its structures and what those became in the other hybrid, so a level beside a charge of 0 isn't settled here either.", "At each structure's end our DFT code searched for a lower electronic state, with the net spin free. The atoms were held in that search, so it can miss a state that is lower only once they have moved. For the states that count it found none more than 0.03 eV lower.", "At a charge of 0 the defect was also relaxed from the structure and spin that it has in DD-RSH-CAM, which gave no clearly lower state that it holds tightly.", "With r²SCAN, VASP also relaxed the states that are stable or nearly so in a larger supercell, of 130 atoms whose images lie 12.8 Å apart, and corrected them likewise. That changed their energies by −0.09 eV at +1 and −0.07 eV at 0. HSE06 wasn't run in that cell, and its energies at those charges are given the same changes. Any other charge takes the change of the nearest one that was repeated without a trapped carrier. Where its own electron is spread and not trapped, that state takes the change of the one without it.", "As the Fermi level rises through the gap, the defect's charge seems to go from +1 to 0. (+1/0) isn't settled, and came out 3.30 eV above the valence-band top and 0.62 eV below the conduction-band bottom. No negative state was found to be stable in the gap (but no starting structure put a second electron into the first one's distortion).", "Counting from the valence-band top, the study from r²SCAN's energies, in HSE06's gap of 3.88 eV on r²SCAN's structure, has (+1/0) at 3.42 eV. That study's energy at a charge of 0 isn't plain r²SCAN's, whose self-interaction tends to spread a carrier. The trapped electron's energy is taken from its orbital, as calculated in the same structure without that carrier. Not all of that study's levels are settled.", "At a charge of +1, it has 9 O at 2.38 to 3.10 Å, where Pb had 9 O at 2.44 to 2.92 Å. At a charge of 0, with one unpaired electron and 84% of the atoms' spin on one Ti, it has 8 O at 2.33 to 3.09 Å, where Pb had 9 O at 2.44 to 2.92 Å (of which 1 O is now 3.15 Å away).", "The defect's own relaxation in HSE06 gained 0.10 eV at +1 and 0.09 eV at 0. With self-interaction taken out, the study in r²SCAN traps an electron 0.45 eV from the conduction-band bottom, at a charge of 0. Methods can differ by half an eV or more on such a carrier, even on one structure.", "The following capture's numbers are only for information, and aren't settled, since its level isn't. At a charge of 0 the defect can capture a hole from the valence-band top, which frees 3.30 eV. The atoms then move, by 2.5 amu^½ Å in mass-weighted distance, and give 0.97 eV to phonons, so the emission peaks at 2.33 eV. Of that relaxation, 0.30 eV is the correction for the cell's size, mostly for the ions' polarisation beyond it. The motion and its forces are only those within the cell. By the forces that set off that motion, the phonons' mean energy is 75 meV, and so the Huang–Rhys factor is 13. That makes the band 0.63 eV wide at half its height in the cold, and 0.67 eV at 300 K. The two states' parabolas cross 1.4 eV up, which is the classical barrier to capture without light. Any error in HSE06's gap passes into these energies.", "In such a compound of Pb and Ti, HSE06's gap may be too wide as well as too narrow, and the levels' depths err with it."], "on DD-RSH-CAM": ["Our DFT code then relaxed the perfect cell and three of the defect's structures in DD-RSH-CAM, on the same lattice. The perfect cell's atoms moved by up to 0.06 Å, which gained 0.17 eV, and the defect's structures were given the same moves beforehand. The valence-band top and the gap of 4.42 eV are DD-RSH-CAM's by our DFT code for the crystal's own cell, whose atoms were relaxed likewise, but on a k-mesh and with its symmetry kept. That widened the gap by 0.05 eV. DD-RSH-CAM's share of exact exchange falls from 100% at short range to 16% at long range, which is the inverse of the crystal's electronic permittivity, and is half way between at 0.3 Å. Where a band edge is made of d levels whose shell isn't full, DD-RSH-CAM's gap can be far too wide: by 1 to 3 eV in the monoxides from MnO to NiO (Liu et al., 2020, J. Phys.: Condens. Matter 32, 015502). In our tests it is 0.7 eV too wide in TiO₂, whose shell is empty, and in LiCoO₂, whose cobalt has no moment, it is 6.5 eV where HSE06 gives 4.2.", "The study in r²SCAN has these doubts. An electron traps itself beside it by 0.45 eV, and in the perfect crystal by 0.39 eV, so the defect hardly binds it, and the energy and levels at a charge of 0 aren't counted. The hybrid started only from its structures and what those became in the other hybrid, so a level beside a charge of 0 isn't settled here either.", "At each structure's end our DFT code searched for a lower electronic state, with the net spin free. The atoms were held in that search, so it can miss a state that is lower only once they have moved. For the states that count it found none more than 0.03 eV lower.", "At a charge of 0 the defect was also relaxed from the structure and spin that it has in HSE06, which gave no clearly lower state that it holds tightly.", "With r²SCAN, VASP also relaxed the states that are stable or nearly so in a larger supercell, of 130 atoms whose images lie 12.8 Å apart, and corrected them likewise. That changed their energies by −0.09 eV at +1 and −0.07 eV at 0. DD-RSH-CAM wasn't run in that cell, and its energies at those charges are given the same changes. Any other charge takes the change of the nearest one that was repeated without a trapped carrier. Where its own electron is spread and not trapped, that state takes the change of the one without it.", "As the Fermi level rises through the gap, the defect's charge seems to go from +1 to 0. (+1/0) isn't settled, and came out 3.32 eV above the valence-band top and 1.10 eV below the conduction-band bottom. No negative state was found to be stable in the gap (but no starting structure put a second electron into the first one's distortion).", "Counting from the valence-band top, the study from r²SCAN's energies, in HSE06's gap of 3.9 eV, has (+1/0) at 3.42 eV. That puts (+1/0) 0.45 eV below HSE06's conduction-band bottom. That study's energy at a charge of 0 isn't plain r²SCAN's, whose self-interaction tends to spread a carrier. The trapped electron's energy is taken from its orbital, as calculated in the same structure without that carrier. Not all of that study's levels are settled.", "At a charge of +1, it has 9 O at 2.37 to 3.00 Å, where Pb had 9 O at 2.42 to 2.92 Å. At a charge of 0, with one unpaired electron and 86% of the atoms' spin on one Ti, it has 9 O at 2.31 to 3.09 Å, where Pb had 9 O at 2.42 to 2.92 Å.", "The defect's own relaxation in DD-RSH-CAM gained 0.30 eV at +1 and 0.32 eV at 0. With self-interaction taken out, the study in r²SCAN traps an electron 0.45 eV from the conduction-band bottom, at a charge of 0. Methods can differ by half an eV or more on such a carrier, even on one structure.", "The following capture's numbers are only for information, and aren't settled, since its level isn't. At a charge of 0 the defect can capture a hole from the valence-band top, which frees 3.32 eV. The atoms then move, by 3.2 amu^½ Å in mass-weighted distance, and give 1.17 eV to phonons, so the emission peaks at 2.15 eV. Of that relaxation, 0.31 eV is the correction for the cell's size, mostly for the ions' polarisation beyond it. The motion and its forces are only those within the cell. By the forces that set off that motion, the phonons' mean energy is 78 meV, and so the Huang–Rhys factor is 15. That makes the band 0.71 eV wide at half its height in the cold, and 0.75 eV at 300 K. The two states' parabolas cross 0.98 eV up, which is the classical barrier to capture without light. Any error in DD-RSH-CAM's gap passes into these energies."]}, "run_times": ["HSE06 single point, with a search for lower states, in our DFT code, 2 runs (60 atoms): 129 to 232 s each on 8 vCPUs (AMD EPYC).", "HSE06 relaxation, with a search for lower states, in our DFT code, 4 runs (60 atoms): 218 to 4,543 s each on 8 vCPUs (AMD EPYC, Intel Xeon).", "HSE06 band edges of the host in our DFT code (10 atoms): 26 s on 16 vCPUs (AMD EPYC).", "HSE06 relaxation of the host's own cell in our DFT code (10 atoms): 149 s on 8 vCPUs (Intel Xeon).", "HSE06 band edges of the host in our DFT code (10 atoms): 80 s on 8 vCPUs (Intel Xeon).", "DD-RSH-CAM single point, with a search for lower states, in our DFT code, 2 runs (60 atoms): 350 to 562 s each on 8 vCPUs (AMD EPYC, Intel Xeon).", "DD-RSH-CAM relaxation, with a search for lower states, in our DFT code, 5 runs (60 atoms): 348 to 4,681 s each on 8 vCPUs (AMD EPYC, Intel Xeon).", "DD-RSH-CAM band edges of the host in our DFT code (10 atoms): 46 s on 16 vCPUs (AMD EPYC).", "DD-RSH-CAM relaxation of the host's own cell in our DFT code (10 atoms): 126 s on 8 vCPUs (AMD EPYC).", "DD-RSH-CAM band edges of the host in our DFT code (10 atoms): 94 s on 8 vCPUs (AMD EPYC).", "HSE06 single point of a reference in our DFT code, 2 runs (1 to 2 atoms): 18 to 27 s each on 8 vCPUs (AMD EPYC).", "r²SCAN single point, with a search for lower states, in our DFT code, 3 runs (60 atoms): 42 to 88 s each on 8 vCPUs (AMD EPYC, Intel Xeon).", "r²SCAN single point of a reference in our DFT code, 2 runs (1 to 2 atoms): 4 to 6 s each on 8 vCPUs (AMD EPYC)."]}